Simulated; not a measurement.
{"formula": "Ni2SnTe2", "space_group": "P6_3/mmc", "property": "orbital make-up of the electronic states", "method": {"name": "r²SCAN+rVV10, with Löwdin's projections of the states", "program": "our DFT code", "known_error": "In our tests on 61 crystals, our DFT code and VASP agreed within 0.05 eV on a centre and 1 point on a share nine times in ten, but another choice of orbitals often changes a share by 10 to 60% of itself, and typically moves a centre by 0.1 eV, or by 0.3 for an early metal's d and 0.7 for a metal's p."}, "notes": ["Our DFT code projects the states on free atoms' orbitals, made orthogonal by Löwdin's method, and our own script averages over energy, so counts and shares are approximate.", "A shell's centre is the mean energy of the middle 80% of its filled states, over all its element's atoms, and its marks are the means around their 10% and 90% points. Its count includes its share of the bonds, so a formally empty shell has one too.", "Energies are from the Fermi level, and states are counted down to −12 eV, or −17 for Sn 5s, Sn 5p, Te 5s and Te 5p. A shell may have gaps between its marks, so its centre is a mean and needn't be a level. Weight in a distant band can pull a mark far out, and the centre too.", "Densities of states are of both spins, and are converged to about 5%, except beside narrow peaks and in dips. Those at the Fermi level are averaged over about 0.1 eV, so beside a steep edge they take in its tail.", "The rest of the states lies in shells that aren't named, such as most elements' outer s, or in no orbital, as between the atoms. Most metals' empty p shells aren't projected on, so their neighbours' counts and shares take in part of that weight.", "These states are calculated without spin–orbit coupling, which would split Sn 5p and Te 5p."], "values": {"filled_shells": {"Ni 3d": {"electrons_per_atom": 8.9, "centre_eV": -2.08, "lower_mark_eV": -3.5, "upper_mark_eV": -0.9}, "Sn 5s": {"electrons_per_atom": 1.6, "centre_eV": -7.52, "lower_mark_eV": -9.4, "upper_mark_eV": -2.7}, "Sn 5p": {"electrons_per_atom": 2.7, "centre_eV": -3.6, "lower_mark_eV": null, "upper_mark_eV": -1.0}, "Te 5s": {"electrons_per_atom": 1.9, "centre_eV": -11.48, "lower_mark_eV": -12.7, "upper_mark_eV": -6.5}, "Te 5p": {"electrons_per_atom": 4.2, "centre_eV": -3.27, "lower_mark_eV": -5.8, "upper_mark_eV": -0.7}}, "states_at_the_fermi_level_per_eV_per_atom": 0.61, "mean_states_per_eV_per_atom_in_ranges_from_the_fermi_level": {"−1.5 to 0 eV": 0.96, "−0.3 to 0 eV": 0.65, "0 to 0.3 eV": 0.5, "0 to 1.5 eV": 0.38}, "shares_at_the_fermi_level_percent": {"Te 5p": 45, "Ni 3d": 42, "Sn 5p": 5, "Sn 5s": 2, "Te 5s": 1, "the rest": 5}, "states_at_the_fermi_level_per_eV_per_atom_of_its_element": {"Ni 3d": 0.65, "Sn 5s": 0.046, "Sn 5p": 0.16, "Te 5s": 0.017, "Te 5p": 0.69}}, "structure": {"cell": {"a": 3.866, "c": 15.957}, "sites": [["Ni", "4e", 0, 0, 0.1665], ["Sn", "2c", "1/3", "2/3", 0.25], ["Te", "4f", "1/3", "2/3", 0.5909]], "relaxed_in": "r²SCAN+rVV10", "starting_structure": "a calculated one, made by putting other elements into a structure from the Materials Project or the Crystallography Open Database and relaxing it with the learned potential PET-OMat"}, "ground_state": {"method": "r²SCAN+rVV10", "program": "our DFT code", "energy_above_hull_meV_per_atom": 0, "magnetic_order": "none"}, "notes_on_the_results": {"notes": ["Part of Sn 5p lies far down, among the s bands, which pull its lower mark down to −8.3 eV, so that isn't given as a value.", "Within 1.5 eV of the Fermi level the density of states, per eV and atom and averaged over about 0.1 eV, is highest (1.78) at −1.45 eV. Within 1.5 eV of the Fermi level it is lowest (0.30) at the upper end of that range."]}, "run_times": {"this_property": ["Our DFT code, r²SCAN+rVV10 single point with density of states (10 atoms, 363 k-points, 2,000-point k-mesh for the density of states): 14 s on 16 vCPUs (AMD EPYC)."]}}